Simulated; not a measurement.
{"material": "amorphous SiO₂/largely crystalline HfO₂ with an oxide layer of 75% La and 25% Tl", "family": "dipole layers between amorphous silica and largely crystalline hafnia", "design": {"dopant": "Tl", "codopant": "La", "share": 75}, "added_cations_1e14_per_cm2": {"La": 5.44, "Tl": 1.81}, "method": "Learned potentials made this structure. NEP89 quenched the two films, and PET-MAD relaxed them, and then, with every mass set to 25 u, melted the middle of the stack at 5000 K, held it at 3200 K for 4.5 ps, cooled it to 1400 K in 9 ps and then to 100 K, and relaxed it. r²SCAN at 500 eV (PAW, Γ point, dipole correction) then relaxed it for up to 12 steps, towards 0.12 eV/Å. Atoms tagged 0 stayed where the potentials put them, and those tagged 2 moved as one body. The undoped stacks' and crystalline oxides' values were calculated beforehand in the DFT code, with the same PAW files. A threshold shift is the vacuum step of a blank, which is the same stack with a layer of HfO₂, less this stack's.", "check_against_measurements": "This method missed its check: for six elements, differences between mean shifts were 0.32 V off, where 0.25 was allowed and predicting no change gives 0.44. That supports a large change's direction, and not its size. The other quantities are unchecked. No measured shift was compared for Tl.", "limits": "There is no silicon channel, gate metal or fixed charge, and the layer was put at the interface by hand. The potentials have no explicit long-range electrostatics. PET-MAD's energies favour large dipoles more than r²SCAN's do, so it probably exaggerates differences between layers. The slab's free faces can set its gap. The melt's height is fixed by an assumed volume for each oxide, which the added thickness mostly repeats.", "note": "This is one small glass. Its step scatters from glass to glass by 0.6 to 1.2 V, depending on the layer, so only the mean of many is a prediction. A state's shares are as the DFT code divides it among the atoms, and another division would give other shares.", "zero_of_the_shifts": "The blank only adds HfO₂ to HfO₂, which should shift nothing, yet its vacuum step lies 0.26 ± 0.05 V from that of the stack with no layer, for an unknown cause. So the zero of these shifts is unsure by about that much, and those from the blank were mostly more negative than the measured ones.", "threshold_shift_of_all_cells_V": {"mean": -0.825, "standard_error": 0.069, "cells": 127, "mean_from_the_stack_with_no_layer": -0.556}, "r2SCAN": {"vacuum_step_hafnia_less_silica_eV": -1.448, "slab_gap_eV": 4.449, "highest_filled_state_shares": {"Si": 0.02, "O": 0.82, "Hf": 0.01, "Tl": 0.12, "La": 0.02}, "lowest_empty_state_shares": {"Si": 0.01, "O": 0.17, "Hf": 0.06, "Tl": 0.0, "La": 0.76}, "threshold_shift_V": -0.857, "largest_force_left_eV_per_angstrom": 0.113, "dopants": {"La": {"effective_coordination_number": 4.49, "oxygen_bond_angstrom": 2.379, "share_of_its_oxygens_on_Si": 0.83, "share_of_its_oxygens_on_Hf": 0.25}, "Tl": {"effective_coordination_number": 4.92, "oxygen_bond_angstrom": 2.79, "share_of_its_oxygens_on_Si": 0.82, "share_of_its_oxygens_on_Hf": 0.27}}, "Si_O_Si_bridges": 38, "oxygens_on_one_Si": 20, "O_O_bonds": 0}, "structure_from_the_learned_potentials": {"cell_angstrom": [10.5, 10.5, 29.0], "elements": "Si O Si Si Si O O Si O O Si O O O O O Si O Si O O O O Si O Si Si O O O O Si O O O Si Si Si O O O Si Si Si Si O Si O O O O O O Si O O Si O O O O O O O O O Si O O Si O O Hf Hf O O O O Hf O Hf O O O O O O O Hf O O O O Hf Hf O O O Hf Hf O O Hf Hf O O O Hf O O O O O O O Hf Hf O Hf O O O O O O O O Hf O Hf O Hf Hf O O Hf O Hf O Hf O Hf Hf O Tl O Tl La La O La La O O O La O O O O O La", "tags": "000101000001100001110101011000110100001110110110101011000011010011101011212221211122111211212222122122212211221122212211112211121211211221221111111111111111111111", "positions_angstrom": [[4.517, 4.554, 6.027], [3.075, 4.313, 6.721], [4.161, 9.939, 6.044], [8.701, 3.875, 15.594], [8.043, 7.101, 6.11], [5.746, 5.232, 14.395], [4.951, 3.144, 5.371], [3.866, 0.668, 8.525], [1.1, 3.578, 8.387], [8.564, 9.489, 8.476], [5.426, 1.963, 6.388], [2.008, 2.453, 15.369], [0.105, 0.757, 10.692], [9.339, 2.092, 8.116], [1.422, 2.11, 6.28], [8.844, 5.83, 5.514], [1.598, 0.598, 6.861], [7.064, 8.8, 16.409], [4.11, 0.609, 11.704], [0.182, 10.151, 13.014], [9.036, 8.365, 6.172], [3.539, 6.932, 10.817], [6.899, 2.22, 6.953], [0.744, 2.146, 16.34], [2.257, 0.732, 8.339], [5.102, 6.459, 10.924], [2.485, 6.764, 12.079], [7.51, 6.721, 7.608], [4.508, 1.939, 7.742], [8.569, 0.456, 6.219], [8.43, 3.104, 14.198], [0.166, 8.503, 12.649], [5.689, 4.797, 7.134], [1.36, 5.664, 11.804], [2.621, 10.382, 5.825], [6.006, 6.187, 7.906], [9.541, 4.578, 6.229], [8.461, 1.982, 6.734], [2.51, 0.651, 12.013], [5.735, 6.114, 9.487], [10.085, 7.832, 14.0], [9.264, 9.726, 7.008], [4.521, 5.204, 13.36], [5.968, 8.895, 12.67], [1.624, 3.633, 6.834], [5.011, 1.7, 12.46], [0.9, 0.893, 12.069], [5.227, 0.574, 5.573], [5.1, 5.089, 11.836], [0.638, 4.596, 5.97], [3.701, 3.842, 13.814], [5.017, 7.252, 7.186], [0.633, 2.283, 12.816], [5.697, 9.381, 15.636], [9.304, 4.631, 7.863], [4.519, 5.859, 5.036], [5.155, 7.275, 5.559], [0.322, 10.137, 7.053], [8.813, 5.492, 15.363], [7.299, 9.77, 12.495], [6.736, 7.377, 5.175], [4.312, 0.642, 10.07], [4.384, 8.617, 5.138], [4.37, 9.854, 7.684], [10.479, 0.873, 15.85], [9.718, 3.726, 10.293], [2.756, 3.898, 15.185], [8.979, 3.137, 5.712], [5.8, 8.43, 14.255], [10.008, 3.449, 8.748], [4.586, 9.642, 12.251], [8.988, 4.997, 18.267], [3.71, 2.822, 22.444], [1.966, 6.332, 19.792], [8.953, 1.411, 21.958], [3.712, 1.449, 23.918], [1.963, 3.939, 22.141], [8.952, 10.177, 18.23], [0.211, 2.825, 22.439], [7.172, 2.503, 20.338], [5.465, 1.104, 19.833], [3.784, 5.289, 19.918], [5.459, 1.411, 21.958], [3.708, 6.709, 23.889], [4.306, 8.977, 16.373], [0.214, 7.794, 20.216], [8.92, 2.463, 18.482], [1.965, 9.196, 22.13], [5.525, 6.392, 19.842], [5.5, 2.518, 18.379], [7.211, 4.27, 23.962], [0.2, 5.269, 20.138], [3.707, 4.267, 23.964], [0.214, 8.079, 22.41], [5.459, 5.417, 23.527], [8.959, 3.936, 22.147], [10.19, 3.469, 16.331], [3.716, 9.505, 23.948], [8.963, 0.155, 23.535], [0.234, 9.024, 18.509], [5.458, 3.937, 22.152], [0.213, 4.27, 23.956], [7.213, 8.076, 22.414], [3.883, 3.89, 18.433], [0.21, 6.709, 23.881], [5.456, 6.664, 21.935], [3.497, 2.56, 20.028], [8.966, 6.395, 19.841], [5.468, 9.194, 22.132], [1.963, 6.669, 21.931], [5.604, 7.61, 18.264], [7.343, 3.687, 16.487], [7.208, 1.451, 23.919], [0.215, 9.507, 23.948], [0.212, 1.45, 23.909], [8.961, 1.045, 19.871], [3.715, 8.077, 22.411], [7.208, 6.71, 23.89], [7.249, 3.697, 18.661], [1.894, 7.526, 18.181], [1.882, 4.743, 18.302], [0.232, 10.498, 20.02], [8.955, 6.666, 21.932], [7.217, 9.506, 23.953], [5.62, 5.049, 18.15], [3.826, 3.96, 16.394], [3.702, 0.01, 20.031], [1.962, 5.417, 23.52], [8.911, 7.63, 18.253], [7.208, 2.823, 22.445], [0.291, 2.53, 20.317], [7.252, 9.035, 18.606], [8.96, 5.417, 23.522], [1.292, 2.167, 17.906], [7.234, 7.791, 20.28], [5.466, 0.155, 23.536], [1.966, 1.413, 21.956], [0.084, 3.776, 18.74], [8.963, 9.194, 22.13], [1.966, 0.155, 23.534], [7.228, 10.489, 20.098], [1.954, 1.081, 19.762], [3.784, 9.031, 18.495], [3.728, 7.802, 20.184], [2.4, 9.91, 14.937], [6.012, 7.562, 11.697], [0.105, 6.935, 9.382], [0.334, 6.497, 16.124], [5.975, 2.479, 14.337], [5.51, 10.176, 18.351], [10.218, 4.186, 12.466], [6.569, 6.239, 16.248], [1.678, 5.063, 15.013], [1.753, 8.171, 12.42], [3.489, 6.456, 13.356], [9.095, 9.79, 15.196], [7.23, 5.228, 20.078], [9.804, 8.29, 11.305], [2.034, 10.105, 18.231], [5.968, 0.422, 15.261], [0.132, 8.722, 16.472], [8.647, 10.231, 10.564]]}, "structure_after_r2SCAN": {"cell_angstrom": [10.5, 10.5, 29.0], "elements": "Si O Si Si Si O O Si O O Si O O O O O Si O Si O O O O Si O Si Si O O O O Si O O O Si Si Si O O O Si Si Si Si O Si O O O O O O Si O O Si O O O O O O O O O Si O O Si O O Hf Hf O O O O Hf O Hf O O O O O O O Hf O O O O Hf Hf O O O Hf Hf O O Hf Hf O O O Hf O O O O O O O Hf Hf O Hf O O O O O O O O Hf O Hf O Hf Hf O O Hf O Hf O Hf O Hf Hf O Tl O Tl La La O La La O O O La O O O O O La", "tags": "000101000001100001110101011000110100001110110110101011000011010011101011212221211122111211212222122122212211221122212211112211121211211221221111111111111111111111", "positions_angstrom": [[4.517, 4.554, 6.027], [3.075, 4.313, 6.721], [4.161, 9.939, 6.044], [8.636, 3.885, 15.438], [8.043, 7.101, 6.11], [5.618, 5.095, 14.346], [4.951, 3.144, 5.371], [3.866, 0.668, 8.525], [1.1, 3.578, 8.387], [8.564, 9.489, 8.476], [5.426, 1.963, 6.388], [1.84, 2.265, 15.187], [0.301, 0.703, 10.523], [9.339, 2.092, 8.116], [1.422, 2.11, 6.28], [8.844, 5.83, 5.514], [1.598, 0.598, 6.861], [6.938, 8.739, 16.29], [4.201, 0.566, 11.666], [0.205, 10.118, 12.83], [9.036, 8.365, 6.172], [3.659, 6.972, 10.765], [6.899, 2.22, 6.953], [0.546, 2.029, 16.151], [2.257, 0.732, 8.339], [5.183, 6.414, 10.908], [2.534, 6.764, 11.941], [7.51, 6.721, 7.608], [4.508, 1.939, 7.742], [8.569, 0.456, 6.219], [8.412, 3.162, 14.015], [0.264, 8.47, 12.471], [5.689, 4.797, 7.134], [1.379, 5.746, 11.522], [2.621, 10.382, 5.825], [6.006, 6.187, 7.906], [9.541, 4.578, 6.229], [8.461, 1.982, 6.734], [2.614, 0.599, 12.041], [5.802, 6.062, 9.48], [10.169, 7.751, 13.787], [9.264, 9.726, 7.008], [4.435, 5.073, 13.265], [6.079, 8.803, 12.621], [1.624, 3.633, 6.834], [5.115, 1.673, 12.369], [1.004, 0.869, 11.943], [5.227, 0.574, 5.573], [5.092, 5.026, 11.777], [0.638, 4.596, 5.97], [3.605, 3.687, 13.623], [5.017, 7.252, 7.186], [0.672, 2.256, 12.656], [5.578, 9.306, 15.509], [9.304, 4.631, 7.863], [4.519, 5.859, 5.036], [5.155, 7.275, 5.559], [0.322, 10.137, 7.053], [8.772, 5.506, 15.286], [7.474, 9.615, 12.592], [6.736, 7.377, 5.175], [4.336, 0.635, 10.044], [4.384, 8.617, 5.138], [4.37, 9.854, 7.684], [10.185, 0.827, 15.636], [9.71, 3.692, 10.286], [2.541, 3.719, 14.897], [8.979, 3.137, 5.712], [5.763, 8.312, 14.167], [10.008, 3.449, 8.748], [4.766, 9.608, 12.122], [8.783, 4.87, 18.104], [3.518, 2.685, 22.233], [1.767, 6.2, 19.582], [8.762, 1.274, 21.748], [3.521, 1.312, 23.708], [1.771, 3.802, 21.931], [8.785, 10.061, 18.084], [0.02, 2.688, 22.229], [6.97, 2.391, 20.123], [5.275, 1.012, 19.615], [3.59, 5.159, 19.694], [5.267, 1.274, 21.747], [3.516, 6.572, 23.679], [4.17, 8.881, 16.194], [0.033, 7.661, 20.009], [8.729, 2.341, 18.274], [1.774, 9.059, 21.919], [5.326, 6.266, 19.635], [5.312, 2.412, 18.129], [7.019, 4.133, 23.752], [0.008, 5.141, 19.952], [3.516, 4.13, 23.754], [0.022, 7.942, 22.2], [5.267, 5.28, 23.317], [8.767, 3.8, 21.937], [10.076, 3.412, 16.196], [3.525, 9.368, 23.738], [8.772, 0.018, 23.325], [0.044, 8.906, 18.321], [5.267, 3.8, 21.942], [0.021, 4.133, 23.746], [7.022, 7.939, 22.204], [3.695, 3.786, 18.196], [0.018, 6.572, 23.671], [5.264, 6.527, 21.725], [3.321, 2.436, 19.795], [8.768, 6.267, 19.642], [5.276, 9.057, 21.922], [1.771, 6.532, 21.721], [5.433, 7.512, 18.08], [7.258, 3.625, 16.283], [7.016, 1.314, 23.709], [0.023, 9.37, 23.738], [0.021, 1.314, 23.699], [8.79, 0.933, 19.666], [3.523, 7.94, 22.201], [7.016, 6.573, 23.68], [7.064, 3.585, 18.455], [1.689, 7.386, 17.953], [1.671, 4.646, 18.097], [0.069, 10.371, 19.831], [8.763, 6.529, 21.722], [7.026, 9.369, 23.743], [5.433, 4.941, 17.922], [3.499, 3.946, 16.181], [3.525, -0.114, 19.832], [1.77, 5.28, 23.31], [8.698, 7.512, 18.074], [7.016, 2.686, 22.234], [0.098, 2.399, 20.109], [7.086, 8.94, 18.454], [8.769, 5.28, 23.312], [1.101, 2.027, 17.708], [7.039, 7.664, 20.094], [5.274, 0.018, 23.326], [1.775, 1.276, 21.746], [-0.105, 3.666, 18.545], [8.771, 9.057, 21.92], [1.774, 0.018, 23.324], [7.04, 10.39, 19.923], [1.773, 0.953, 19.55], [3.625, 8.928, 18.307], [3.53, 7.671, 19.971], [2.248, 9.921, 14.868], [6.15, 7.462, 11.681], [0.387, 6.91, 9.224], [0.408, 6.445, 15.893], [5.986, 2.448, 14.267], [5.34, 10.082, 18.161], [10.298, 4.227, 12.411], [6.511, 6.212, 16.123], [1.388, 4.787, 14.546], [1.865, 8.195, 12.304], [3.408, 6.329, 13.276], [8.938, 9.636, 14.903], [7.02, 5.104, 19.88], [9.938, 8.251, 11.114], [1.862, 9.975, 18.02], [5.857, 0.336, 15.121], [-0.073, 8.611, 16.291], [8.798, 10.225, 10.524]]}, "run_times": ["melt and quench of 2 cells with the learned potential PET-MAD, 64 runs (162 atoms): 4,202 to 8,250 s each on 4 vCPUs (AMD EPYC).", "r²SCAN relaxation, 127 runs (162 atoms): 141 to 1,299 s each on 16 vCPUs (AMD EPYC, Intel Xeon).", "HSE06 single point, 4 runs (162 atoms): 503 to 770 s each on 16 vCPUs (AMD EPYC, Intel Xeon)."]}